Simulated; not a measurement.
{"formula": "Sc0.5Ta0.5CoGe", "space_group": "Pnma", "property": "random alloy", "of": {"alloy": "Sc1-xTaxCoGe", "x": 0.5}, "method": {"name": "r²SCAN on a special quasirandom cell of 48 atoms, at 0 K and without the entropy of mixing", "program": "The DFT code, and icet 4.0 for the arrangement", "known_error": "We have no test on such alloys, and in our tests on eight alloys of two metals, the mixing energy missed the measured or fitted one by 17 meV per atom on average, and by 48 in Cu–Au."}, "notes": ["The cell's spins were started in the antiferromagnetic order that was found for ScCoGe. No other start was tried, so a lower state may exist, and a real alloy's spins may be disordered. The mixing energy is taken from each end member's own lowest state, which for TaCoGe has no moments.", "In our tests on metals, r²SCAN made strong magnets' moments 14% too large on average, and gave moments to many that have no magnetic order, which can also shift a mixing energy.", "r²SCAN puts the magnetic metals Cr, Fe and Co too low in energy beside many of their compounds, so one that has been made can seem unstable, most of all where that element is among its competing phases. In our tests, the formation energies of CoSb, Co₂P, Zr₂Co, HfCo₂, FeGe, FeSi and Cr₃Si lay about 0.1 to 0.2 eV per atom above measured ones, but those of Pt's alloys with Cr or Fe (CrPt₃, FePt, FePt₃ and Fe₃Pt) lay about as far below."], "caution": "Some of these results are doubtful; see the notes after them.", "values": {"mixing_energy_meV_per_atom": 23.4, "interaction_parameter_eV_per_shared_site": 0.281, "formation_energy_eV_per_atom": -0.501, "net_spin_moment_μB_per_atom": null, "mean_sizes_of_spin_moments_in_atomic_spheres_μB": {"Co": 0.87}, "density_g_per_cm3": 9.29, "volume_Å3_per_atom": 14.57, "volume_above_vegards_law_percent": -0.1}, "structure": {"cell": {"a": 6.353, "b": 3.911, "c": 7.039}, "sites": [[{"Sc": 0.5, "Ta": 0.5}, "4c", -0.0061, 0.25, 0.2026], ["Co", "4c", 0.3551, 0.25, 0.9328], ["Ge", "4c", 0.2287, 0.25, 0.6065]], "relaxed_in": "r²SCAN", "starting_structure": "one between the relaxed ScCoGe and TaCoGe, both begun in the structure of ScCoGe, which is a calculated one from the Materials Project"}, "ground_state": {"method": "r²SCAN", "program": "dft", "energy_above_hull_meV_per_atom": 79}, "notes_on_the_results": {"notes": ["Those differ slightly, which adds to the error of any difference between the runs, and can by itself fail a check.", "Among measured and predicted phases the hull is of ScCoGe (Pnma) and TaCoGe (F-43m), and lies 56 meV per atom below the end members in this structure, from which the mixing energy is taken.", "The mixing energy takes the end members on the cell's own k-points, and would be 23.4 meV per atom with them on their usual meshes. In our tests on small cells of metals, the k-points left errors of up to 4 meV per atom in the mixing energy.", "Of its spins, 2 of the 16 on Co ended reversed.", "The structure is the supercell's average, in ScCoGe's symmetry, and the atoms lie up to 0.11 Å from its sites. A learned potential took the relaxation's first steps, and DFT finished it.", "The formation energy is relative to hcp Sc (ferromagnetic in r²SCAN, unlike the real metal; the moments lower that metal by about 40 meV per Sc atom), bcc Ta, ferromagnetic fcc Co (lower in r²SCAN than its usual form) and diamond Ge.", "The cell's net moment of 0.10 μB per atom doesn't count as a value, since it may depend on this one arrangement, and on how its spins were started."]}, "run_times": {"this_property": ["r²SCAN single point, 4 runs (12 atoms): from 13 s (240 k-points, light settings) to 2.2 min (504 k-points, spin-polarised) on 4 vCPUs, summing to 3.0 min.", "r²SCAN single point, 17 runs (spin-polarised): from 8 s (12 atoms, 252 k-points, light settings) to 47 s (24 atoms, 5×5×5 k-mesh, light settings) on 16 vCPUs, summing to 6.9 min.", "r²SCAN relaxation (12 atoms, 224 k-points, spin-polarised, 6 steps): 55 s on 4 vCPUs (Intel Xeon 6975P-C).", "r²SCAN relaxation (12 atoms, 224 k-points, spin-polarised, 6 steps): 6 s on one H100 GPU.", "r²SCAN relaxation, 3 runs (spin-polarised, 6 steps): from 25 s (12 atoms, 224 k-points) to 46 s (24 atoms, 120 k-points) on 16 vCPUs (AMD EPYC), summing to 99 s.", "r²SCAN single point, 3 runs (spin-polarised, light settings): from 39 s (24 atoms, 126 k-points) to 2.2 min (12 atoms, 240 k-points) on 16 vCPUs (AMD EPYC), summing to 3.7 min.", "r²SCAN single point with band energies, 2 runs (24 atoms, 240 k-points, spin-polarised): 84 s (bands at 66 k-points) and 2.3 min (bands at 198 k-points) on 16 vCPUs (AMD EPYC).", "The learned potential PET-OMat, first guess at the structure, which DFT may not use (12 atoms): 7 s on 4 vCPUs (Intel Xeon).", "r²SCAN single point, 5 runs (12 atoms): from 20 s (280 k-points, light settings) to 49 s (540 k-points) on 4 vCPUs (Intel Xeon), summing to 2.3 min.", "r²SCAN single point, 11 runs: from 4 s (12 atoms, 280 k-points, spin-polarised, light settings) to 20 min (48 atoms, 150 k-points, spin-polarised) on 16 vCPUs, summing to 27 min.", "r²SCAN relaxation, 3 runs (12 atoms): from 7 s (224 k-points, 6 steps) to 35 s (90 k-points, spin-polarised, 8 steps) on 16 vCPUs, summing to 53 s.", "r²SCAN relaxation (12 atoms, 90 k-points, 2 steps): 17 s on 4 vCPUs (Intel Xeon).", "r²SCAN single point with band energies, 2 runs (12 atoms, 280 k-points): 14 s (bands at 741 k-points) and 15 s (bands at 246 k-points) on 16 vCPUs.", "r²SCAN single point with band energies, 2 runs (12 atoms, 280 k-points): 40 s (bands at 10 k-points) and 42 s (bands at 21 k-points) on 4 vCPUs (Intel Xeon).", "The learned potential PET-OMat, relaxations of the shaken end members, with the choice of their supercell (48 atoms): 28 s on 4 vCPUs (Intel Xeon).", "icet and the learned potential PET-OMat, search for a special quasirandom structure, and its relaxation to start DFT from (48 atoms): 29 s on 4 vCPUs (Intel Xeon).", "r²SCAN relaxation, with its SCF unconverged, 2 runs (48 atoms, 4×4×4 k-mesh, spin-polarised): 88 min to 1.7 h each on 16 vCPUs (Intel Xeon).", "r²SCAN relaxation, unconverged (48 atoms, 4×4×4 k-mesh, spin-polarised, 6 steps): 4.2 h on 32 vCPUs (Intel Xeon).", "r²SCAN relaxation (48 atoms, 4×4×4 k-mesh, spin-polarised, 4 steps): 3.0 h on 32 vCPUs (Intel Xeon).", "Together these used 292 vCPU-hours and 6 s of an H100.", "Its runs, timed or not, include those on its pure end members."]}}